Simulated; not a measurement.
{"formula": "MoS2", "space_group": "P6_3/mmc", "property": "Seebeck coefficient against doping and temperature", "of": {"carriers": "electrons"}, "method": {"name": "Boltzmann equation at a constant relaxation time, on r²SCAN's bands with spin–orbit coupling and without rVV10", "program": "The DFT code and BoltzTraP2 26.3.1", "known_error": "In our only tests with gaps over 1 eV in r²SCAN, on three oxides and TiCoSb, whose gaps reach 2.2 eV, it fell short of all 14 measured coefficients, typically by a third. Our checks add no k-points between the lines that a note describes, so a value can occasionally be off by several times what they show, above all where many bands cross near an edge, as in a supercell."}, "notes": ["Each mass is that of one parabolic band with as many electrons and the same conductivity or Seebeck coefficient. Those are of the electrons alone, and count the undoped crystal's own among them.", "The values without an axis are for grains of all orientations side by side.", "While one sign of carrier conducts, the coefficient depends on how the relaxation time changes with energy, and not on its length. The second set of values has scattering in proportion to the density of states, which in doped crystals missed measurements by more, nearly always falling short, and sometimes had the wrong sign.", "Doping only moves the Fermi level in the static crystal's bands, which is crude at 10²¹ per cm³. Phonon drag and polarons are left out, and whether the crystal can be so doped or so heated isn't calculated."], "caution": "Some of these results are doubtful; see the notes after them.", "values": {"net_doping_per_cm3": [1e+18, 1e+19, 1e+20, 1e+21], "seebeck_coefficient_microvolt_per_K": {"300 K": [-633, -435, -242, -87], "600 K": [-725, -527, -330, -149], "900 K": [-607, -575, -380, -190]}, "seebeck_coefficient_with_scattering_by_density_of_states_microvolt_per_K": {"300 K": [-584, -386, -194, -50], "600 K": [-667, -470, -274, -97], "900 K": [5, -502, -322, -135]}, "seebeck_coefficient_by_axis_microvolt_per_K": {"a": {"300 K": [-625, -427, -234, -79], "600 K": [-713, -515, -318, -138], "900 K": [-622, -563, -367, -178]}, "c": {"300 K": [-787, -587, -378, -136], "600 K": [-812, -614, -413, -202], "900 K": [-544, -633, -438, -234]}}, "conductivity_over_relaxation_time_1e18_per_ohm_m_s": {"300 K": [0.038, 0.38, 3.8, 34], "600 K": [0.034, 0.34, 3.4, 31], "900 K": [0.036, 0.3, 2.9, 27]}, "conductivity_over_relaxation_time_by_axis_1e18_per_ohm_m_s": {"a": {"300 K": [0.055, 0.55, 5.3, 44], "600 K": [0.045, 0.45, 4.4, 38], "900 K": [0.044, 0.37, 3.6, 32]}, "c": {"300 K": [0.0054, 0.055, 0.65, 15], "600 K": [0.013, 0.13, 1.3, 17], "900 K": [0.02, 0.15, 1.5, 17]}}, "undoped_seebeck_coefficient_microvolt_per_K": {"600 K": -67, "900 K": -22}, "undoped_seebeck_coefficient_with_scattering_by_density_of_states_microvolt_per_K": {"600 K": 723, "900 K": 515}, "undoped_seebeck_coefficient_by_axis_microvolt_per_K": {"a": {"600 K": -197, "900 K": -92}, "c": {"600 K": 386, "900 K": 188}}, "undoped_conductivity_over_relaxation_time_1e18_per_ohm_m_s": {"600 K": 0.00044, "900 K": 0.022}, "undoped_conductivity_over_relaxation_time_by_axis_1e18_per_ohm_m_s": {"a": {"600 K": 0.00051, "900 K": 0.025}, "c": {"600 K": 0.00029, "900 K": 0.017}}, "undoped_carriers_of_each_sign_per_cm3": {"600 K": 6300000000000000.0, "900 K": 3.4e+17}, "fermi_level_above_the_conduction_band_bottom_eV": {"300 K": [-0.13, -0.07, 0.0, 0.11], "600 K": [-0.31, -0.19, -0.07, 0.08], "900 K": [-0.51, -0.34, -0.16, 0.04]}, "conductivity_mass_in_electron_masses": {"300 K": [0.74, 0.74, 0.74, 0.82], "600 K": [0.82, 0.83, 0.83, 0.91], "900 K": [0.95, 0.95, 0.96, 1.0]}, "seebeck_mass_in_electron_masses": {"300 K": [2.9, 2.9, 3.0, 3.1], "600 K": [3.0, 3.0, 3.0, 3.0], "900 K": [3.0, 3.0, 3.0, 2.9]}, "highest_power_factor_over_relaxation_time_1e10_W_per_m_K2_s": {"300 K": 29, "600 K": 69, "900 K": 98}, "doping_at_that_power_factor_per_cm3": {"300 K": 4e+20, "600 K": 9e+20, "900 K": 1e+21}, "seebeck_coefficient_at_that_power_factor_microvolt_per_K": {"300 K": -133, "600 K": -155, "900 K": -190}, "gap_of_these_bands_eV": 1.04}, "structure": {"cell": {"a": 3.176, "c": 12.514}, "sites": [["Mo", "2b", 0, 0, 0.25], ["S", "4f", "1/3", "2/3", 0.1258]], "relaxed_in": "r²SCAN+rVV10", "starting_structure": "a calculated one from the Materials Project"}, "ground_state": {"method": "r²SCAN+rVV10", "program": "dft", "energy_above_hull_meV_per_atom": 5, "magnetic_order": "none"}, "notes_on_the_results": {"notes": ["The undoped crystal's own electrons and holes change the coefficient by 10 μV/K or more up to 10¹⁸ per cm³ at 900 K, and the second set's often at heavier doping and lower temperature too. Those values hang on the gap, and on giving electrons and holes the same relaxation time. r²SCAN usually makes a gap too narrow. HSE06 gives these bands a gap of 1.42 eV.", "The bands have a gap of 1.04 eV, against a gap of 1.04 eV without spin–orbit coupling.", "The sums count the calculated bands' states within 1.2 eV of the band edges, with BoltzTraP2's limit on the Fermi function's argument (fd._FD_XMAX) set to 60. For the second set, our script finds the mean squared velocity at each energy in bins of 0.005 meV, on up to eight randomly shifted k-meshes.", "BoltzTraP2 interpolated the bands from 343 k-points that symmetry leaves distinct, and misses further points near the edges by about 1 meV. The crystal's lattice planes lie up to 12.5 Å apart, so each k-point near a band edge was put on a line of 12 across the zone, at right angles to those planes. As a check, the sums were repeated with lines of half as many, and with a Fourier series that is smoother from one line to the next, each time with other random shifts. That changes the given tables of Seebeck coefficients and conductivities by 5% or less, with a coefficient's size taken as at least 86 μV/K and at most 500.", "The undoped values hang on the gap, and the coefficient above all on the assumption that electrons and holes have the same relaxation time. At 600 and 900 K the two sets disagree even in its sign, so the bands alone don't settle it. At 600 K they hold only for a perfect crystal, since a real one's defects can outnumber so few carriers. At 300 K so few carriers cross the gap that they aren't given.", "The highest power factor is sought among the dopings of 10¹⁷ to 10²¹ per cm³ that give the coefficient the carriers' own sign, and leave the Fermi level within 0.5 eV of the gap. At 900 K it is still rising at one of those limits.", "The remaining notes are on the crystal's structure and ground state.", "The crystal lies 5 meV per atom above another structure of this formula, a measured one (COD 1531960) in space group P6_3/mmc too but with its atoms arranged differently.", "At its size, the gap in r²SCAN+rVV10 is typically 20 to 40% too narrow, by our tests, and can be under half the real one."]}, "run_times": {"this_property": ["r²SCAN single point, 2 runs (6 atoms): 3 s (98 k-points) and 3 s (432 k-points) on 4 vCPUs.", "r²SCAN single point with band energies, 3 runs (6 atoms, 98 k-points): from 3 s (bands at 6 k-points) to 5 s (bands at 10 k-points) on 4 vCPUs, summing to 12 s.", "r²SCAN+SOC single point with band energies, 3 runs (6 atoms, 98 k-points): from 8 s (bands at 38 k-points) to 1.9 min (bands at 227 k-points) on 4 vCPUs, summing to 2.2 min.", "r²SCAN+SOC single point with band energies (6 atoms, 98 k-points, bands at 104 k-points): 8 s on 16 vCPUs (Intel Xeon).", "BoltzTraP2, band interpolation and Boltzmann transport, 3 runs (6 atoms, 8 bands): from 16 s (220 irreducible k-points) to 18 s (343 irreducible k-points) on 4 vCPUs (Intel Xeon), summing to 50 s.", "Together these used 15 vCPU-minutes."]}}